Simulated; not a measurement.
{"formula": "VCrNi6", "space_group": "Pmm2", "property": "relaxed structure and formation energy", "method": {"name": "r²SCAN", "program": "dft", "known_error": "On magnetic metals in our tests, it missed measured formation enthalpies by 0.08 eV per atom and volumes by 2% on average. Its competing phases and elements may have used any of our builds. Put on one zero, their energies agreed within 0.13 meV per atom in nine of ten, but about one magnetic run in fifty ended in another state."}, "notes": ["A learned potential took the relaxation's first steps, and DFT finished it. No distortion of lower symmetry was looked for, except any that an order of spins or orbitals brings, so the crystal may be unstable against one.", "The hull is built from a list of measured and predicted phases of these elements, in the same method. Most of those were relaxed by a learned potential and then loosely by DFT, which in a few left the potential's cell as it was.", "In our tests the cohesive energies of 22 transition metals missed by 0.4 eV per atom on average, and a compound carries its elements' errors in proportion.", "The states at the Fermi level are averaged over about 0.1 eV.", "A label such as Ni1 counts that element's sites, in the structure's order.", "The formation energy is relative to bcc V, antiferromagnetic bcc Cr and ferromagnetic fcc Ni.", "Our list of phases has no other structure of this formula, so none was compared.", "r²SCAN puts the magnetic metals Cr, Fe and Co too low in energy beside many of their compounds, so one that has been made can seem unstable, most of all where that element is among its competing phases. In our tests, the formation energies of CoSb, Co₂P, Zr₂Co, HfCo₂, FeGe, FeSi and Cr₃Si lay about 0.1 to 0.2 eV per atom above measured ones, but those of Pt's alloys with Cr or Fe (CrPt₃, FePt, FePt₃ and Fe₃Pt) lay about as far below.", "r²SCAN can give a metal moments that are too large, or that the real one lacks, and can choose the wrong order."], "values": {"formation_energy_eV_per_atom": -0.088, "energy_above_hull_meV_per_atom": 24, "cohesive_energy_eV_per_atom": 4.6, "band_gap_eV": 0.0, "states_at_fermi_level_per_eV_per_atom": 0.87, "unenhanced_sommerfeld_coefficient_mJ_per_K2_per_mol_of_atoms": 2.05, "density_g_per_cm3": 8.68, "volume_Å3_per_atom": 10.88, "magnetic_order": "antiferromagnetic", "kind_of_order_is_decided_in_this_method": true, "net_moment_μB_per_formula_unit": 0.0, "dimensions_of_bonding": 3, "is_polar": true, "nearest_neighbours_Å": {"Ni–Ni": 2.46, "Cr–Ni": 2.47, "V–Ni": 2.47}, "neighbours": {"V": "12 Ni at 2.47 to 2.52 Å [anticuboctahedron]", "Cr": "12 Ni at 2.47 to 2.51 Å [anticuboctahedron]", "Ni1": "2 Cr at 2.47 Å, 2 V at 2.48 Å and 8 Ni (6 at 2.48 and 2 at 2.51 Å) [anticuboctahedron]", "Ni2": "8 Ni (2 at 2.47, 4 at 2.48 and 2 at 2.52 Å), 2 V at 2.47 Å and 2 Cr at 2.48 Å [anticuboctahedron]", "Ni3": "2 V at 2.47 and 2.52 Å, 8 Ni (3 at 2.47, 4 at 2.48 and 1 at 2.51 Å) and 2 Cr at 2.50 Å [anticuboctahedron]", "Ni4": "8 Ni at 2.46 to 2.52 Å, 2 Cr at 2.47 and 2.51 Å and 2 V at 2.50 Å [anticuboctahedron]"}, "shortest_distances_of_other_pairs_Å": {"V–Cr": 3.48}, "lowest_mixture_of_other_formulas": [{"formula": "VNi3", "space_group": "I4/mmm", "share_of_atoms": 0.5, "formation_energy_eV_per_atom": -0.223, "structure_is_from": "the Materials Project"}, {"formula": "Ni", "share_of_atoms": 0.375}, {"formula": "Cr", "share_of_atoms": 0.125}], "energy_above_that_mixture_meV_per_atom": 24}, "structure": {"cell": {"a": 4.059, "b": 4.95, "c": 4.333}, "sites": [["V", "1a", 0, 0, 0], ["Cr", "1d", 0.5, 0.5, 0.3151], ["Ni", "1b", 0, 0.5, 0.9897], ["Ni", "1c", 0.5, 0, 0.3268], ["Ni", "2g", 0, 0.2498, 0.4938], ["Ni", "2h", 0.5, 0.2511, 0.8205]], "relaxed_in": "r²SCAN", "before_relaxation": {"source": "a guess, made by putting other elements into a structure that a learned potential had relaxed, and scaling its cell", "space_group": "Pmm2", "cell": {"a": 4.092, "b": 4.903, "c": 4.349}, "sites": [["V", "1a", 0, 0, 0], ["Cr", "1d", 0.5, 0.5, 0.3049], ["Ni", "1b", 0, 0.5, 0.9853], ["Ni", "1c", 0.5, 0, 0.3134], ["Ni", "2g", 0, 0.2476, 0.4916], ["Ni", "2h", 0.5, 0.247, 0.8114]]}}, "run_times": {"relaxation_and_ground_state": ["The learned potential PET-OMat, first guess at the structure, which DFT may not use (8 atoms): 7 s on 4 vCPUs (AMD EPYC).", "r²SCAN single point, 2 runs (8 atoms, spin-polarised): 70 s (120 k-points) and 2.6 min (504 k-points, light settings) on 4 vCPUs (AMD EPYC).", "r²SCAN relaxation, 3 runs (spin-polarised): from 26 s (8 atoms, 448 k-points, 7 steps) to 1.8 min (32 atoms, 135 k-points, 5 steps) on 16 vCPUs (AMD EPYC), summing to 3.0 min.", "r²SCAN single point, 4 runs (8 atoms, light settings): from 17 s (504 k-points) to 31 s (504 k-points, spin-polarised) on 4 vCPUs (AMD EPYC), summing to 1.8 min.", "r²SCAN single point, 12 runs (spin-polarised): from 18 s (16 atoms, 252 k-points, light settings) to 2.4 min (32 atoms, 288 k-points) on 16 vCPUs (AMD EPYC), summing to 8.0 min.", "r²SCAN single point with band energies (32 atoms, 288 k-points, bands at 137 k-points, spin-polarised): 3.9 min on 16 vCPUs (AMD EPYC).", "Together these used 4.3 vCPU-hours."]}}